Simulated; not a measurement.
{"formula": "RbCoF3", "space_group": "Cmcm", "property": "magnetic ground state among collinear orders", "method": {"name": "r²SCAN+U (U = 2.3 eV on Co)", "program": "dft", "known_error": "On oxides and halides with a U in our tests, it told rightly whether a magnet has a net moment or is an antiferromagnet in 158 of 184, missed measured ordered moments by 0.3 μB on average, and gave an order to 10 of 11 that really have none. Its competing phases and elements may have used any of our builds. Put on one zero, their energies agreed within 0.13 meV per atom in nine of ten, but about one magnetic run in fifty ended in another state."}, "notes": ["The moments are spins alone, and a site's is that within a sphere whose radius is about 0.4 of its atom's shortest bond.", "A label such as Co1 counts that element's sites, in the structure's order.", "The crystal's structure is within 0.1 Å of space group P6_3/mmc.", "In our tests on five chlorides and bromides, the gap in r²SCAN with a U was up to 1.5 eV too narrow. We have tested no fluoride, whose gap may be several eV too narrow.", "With a U, an order of the d orbitals can distort a crystal far more than it really does."], "caution": "Some of these results are doubtful; see the notes after them.", "values": {"magnetic_order": "ferrimagnetic", "kind_of_order_is_decided_in_this_method": true, "net_moment_μB_per_formula_unit": 1.0, "magnetisation_T": 0.16, "site_moments_μB": {"Co1": -2.64, "Co2": 2.63, "F3": 0.06, "F1": 0.06}, "list_of_orders": [{"order": "the ground state's order (spins opposed in none of the Co2–Co2 pairs at 2.76 Å, all of the Co1–Co2 pairs at 4.09 Å and all at 6.06 Å)", "energy_meV_per_magnetic_atom": -28}, {"order": "spins opposed in all of the Co2–Co2 pairs at 2.76 Å, all of the Co1–Co2 pairs at 4.09 Å and none at 6.06 Å", "energy_meV_per_magnetic_atom": -26}, {"order": "spins opposed in half of the Co2–Co2 pairs at 2.76 Å, 3/4 of the Co1–Co2 pairs at 4.09 Å and 3/4 at 6.06 Å", "energy_meV_per_magnetic_atom": -20}, {"order": "parallel spins", "energy_meV_per_magnetic_atom": 0}]}, "structure": {"cell": {"a": 5.903, "b": 10.235, "c": 14.494}, "sites": [["Rb", "4c", 0, 0.0007, 0.25], ["Rb", "8f", 0, 0.3323, 0.0937], ["Co", "4a", 0, 0, 0], ["Co", "8f", 0, 0.3339, 0.6549], ["F", "4c", 0, 0.5164, 0.25], ["F", "8f", 0, 0.1654, 0.5801], ["F", "8g", 0.2273, 0.7403, 0.25], ["F", "16h", 0.2492, 0.0843, 0.0788]], "relaxed_in": "r²SCAN+U (U = 2.3 eV on Co)", "starting_structure": "a calculated one from the Materials Project"}, "ground_state": {"method": "r²SCAN+U", "program": "dft", "energy_above_hull_meV_per_atom": 9}, "notes_on_the_results": {"notes": ["By their coarse meshes of k-points, the list's energies can be several meV off.", "The crystal's relaxation began in space group P6_3/mmc with 30 atoms in the primitive cell, and didn't keep that symmetry.", "The crystal lies 9 meV per atom above another structure of this formula, one built by analogy with a form of NaCoF₃, in space group Pm-3m.", "Spins are parallel out to 2.76 Å, and opposed in all of the Co1–Co2 pairs at 4.08 Å and in none of the Co2–Co2 pairs at 5.64 Å. The pairs that F bridges at over 140° are Co–F–Co at 4.08 Å (178 to 179°), all opposed.", "This is the lowest state found from 23 collinear starts. The list's distances and energies, per Co, are from rougher runs with fewer k-points, on the structure relaxed from parallel spins. With the two compared states relaxed and with the full k-points, this state lies 28 meV per Co below parallel spins. The list leaves out further states, from −20 up.", "The electrons with a U may settle in several states, and this is the lowest that a search found in this cell. The orbitals with a U have less symmetry than the starting structure, and the atoms were free to follow. A run that starts from free atoms' orbitals, with high parallel spins, ends instead in a metal. That lies 181 meV per atom above the lowest state that a search of the orbitals finds, with both on a starting guess that a learned potential had relaxed and DFT hadn't."]}}